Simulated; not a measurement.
{"formula": "Ca2Nb2O7", "space_group": "C2/m", "property": "phonon spectrum", "method": {"name": "harmonic phonons by finite displacements in r²SCAN", "program": "The DFT code for the forces and phonopy 4.13 for the interpolation, with our own scripts for the force constants and sums", "known_error": "In our tests of r²SCAN on insulators without moments, the highest optical frequency at Γ, without any longitudinal shift, was typically 1.3% from the measured one (91 crystals) and the entropy at 298 K 1.2% (62), with nine in ten within about 6 and 4%, but one soft polar mode was 30% too low."}, "notes": ["The force constants are from frozen waves at 6 distinct wavevectors, on a superlattice that is at least 10 Å across.", "The LO–TO splitting is from Born charges and ε∞ found by perturbation theory with r²SCAN.", "The optical frequencies at Γ are without the shift of the longitudinal modes.", "The sums over the modes are given whether or not the crystal survives to each temperature, and leave out anharmonicity and thermal expansion.", "An instability between the calculated wavevectors could be missed, as could a weak one to a uniform strain.", "The Debye temperature is that of a Debye spectrum with the same mean frequency, and can lie far from the usual one, which rests on the sound waves.", "Wavevectors q are in the reciprocal axes of the conventional cell. After ≡ comes the shortest equivalent one.", "The remaining notes are on the crystal's structure and ground state.", "In a wide-gap oxide of Ti, V, Nb, Ta, Mo or W, the gap in r²SCAN is typically 0 to 15% below the measured edge of absorption, by our tests."], "caution": "Some of these results are doubtful; see the notes after them.", "values": {"has_imaginary_modes": false, "highest_frequency_cm-1": 931, "optical_frequencies_at_gamma_cm-1": [81, 157, 157, 162, 168, 170, 178, 213, 239, 260, 263, 271, 288, 289, 302, 303, 305, 337, 349, 378, 389, 448, 458, 610, 679, 692, 722, 769, 848, 879], "highest_longitudinal_frequency_at_gamma_cm-1": 929, "frequencies_at_zone_boundary_cm-1": {"q = (1/2, 1/2, 0)": [50, 80, 99, 101, 132, 142, 146, 161, 190, 221, 229, 229, 249, 252, 277, 290, 297, 307, 313, 317, 339, 364, 397, 399, 436, 459, 676, 679, 687, 779, 810, 838, 924], "q = (1, 0, 1/2) ≡ (0, 1, 1/2)": [54, 89, 92, 98, 107, 137, 143, 174, 186, 199, 218, 242, 247, 254, 271, 274, 290, 315, 318, 335, 340, 360, 390, 403, 422, 460, 651, 655, 709, 736, 828, 855, 882], "q = (0, 0, 1/2)": [66, 77, 84, 130, 135, 137, 157, 179, 192, 209, 219, 230, 244, 260, 263, 279, 283, 285, 310, 323, 348, 372, 393, 415, 421, 450, 628, 655, 735, 756, 842, 844, 886], "q = (1/2, 1/2, 1/2)": [72, 84, 88, 111, 120, 151, 163, 170, 190, 200, 222, 230, 257, 259, 266, 275, 290, 309, 315, 342, 344, 355, 398, 417, 426, 438, 642, 704, 711, 768, 790, 846, 910], "q = (1, 0, 0) ≡ (0, 1, 0)": [75, 100, 105, 105, 151, 163, 173, 178, 181, 202, 208, 227, 245, 249, 255, 277, 286, 303, 313, 315, 360, 370, 382, 393, 424, 455, 609, 698, 718, 722, 856, 858, 883]}, "dispersion_cm-1": {"(ζ, 0, 0)": {"ζ = 0": [0, 0, 0, 81, 157, 162, 164, 168, 178, 194, 213, 239, 263, 265, 271, 288, 289, 302, 305, 337, 349, 354, 378, 448, 449, 458, 679, 691, 722, 762, 769, 848, 927], "ζ = 1/2*": [74, 81, 88, 118, 122, 130, 138, 167, 179, 199, 233, 244, 246, 271, 279, 291, 294, 298, 314, 318, 338, 366, 391, 419, 441, 448, 665, 682, 721, 753, 812, 840, 925], "ζ = 1": [75, 100, 105, 105, 151, 163, 173, 178, 181, 202, 208, 227, 245, 249, 255, 277, 286, 303, 313, 315, 360, 370, 382, 393, 424, 455, 609, 698, 718, 722, 856, 858, 883]}, "(0, ζ, 0)": {"ζ = 0": [0, 0, 0, 81, 157, 157, 168, 170, 173, 178, 213, 239, 260, 263, 288, 289, 298, 302, 303, 305, 349, 349, 378, 389, 448, 461, 610, 679, 692, 769, 848, 876, 879], "ζ = 1/2*": [41, 60, 77, 99, 157, 161, 170, 181, 190, 192, 195, 219, 261, 267, 271, 275, 291, 294, 314, 314, 354, 357, 380, 391, 441, 455, 609, 689, 697, 754, 849, 870, 881], "ζ = 1": [75, 100, 105, 105, 151, 163, 173, 178, 181, 202, 208, 227, 245, 249, 255, 277, 286, 303, 313, 315, 360, 370, 382, 393, 424, 455, 609, 698, 718, 722, 856, 858, 883]}, "(0, 0, ζ)": {"ζ = 0": [0, 0, 0, 81, 157, 158, 162, 168, 173, 178, 213, 239, 262, 271, 288, 289, 301, 302, 305, 327, 337, 349, 378, 390, 448, 458, 615, 679, 722, 769, 844, 848, 880], "ζ = 1/4*": [47, 54, 75, 87, 145, 149, 166, 169, 181, 193, 218, 238, 250, 264, 275, 290, 292, 295, 303, 322, 344, 364, 389, 392, 446, 449, 620, 669, 727, 763, 844, 845, 883], "ζ = 1/2": [66, 77, 84, 130, 135, 137, 157, 179, 192, 209, 219, 230, 244, 260, 263, 279, 283, 285, 310, 323, 348, 372, 393, 415, 421, 450, 628, 655, 735, 756, 842, 844, 886]}}, "density_of_states": {"bin_width_cm-1": 50, "percent_of_modes": [1, 8, 9, 11, 9, 15, 10, 8, 7, 2, 0, 0, 2, 4, 4, 2, 5, 2, 2]}, "mean_frequency_cm-1": 358, "mean_frequency_by_element_cm-1": {"Ca": 231, "Nb": 272, "O": 419}, "debye_temperature_of_the_mean_frequency_K": 687, "widest_gap_cm-1": 148, "branch_groups": [{"branches": 26, "range_cm-1": [0, 461], "kinetic_energy_percent": {"O": 57, "Ca": 23, "Nb": 20}}, {"branches": 7, "range_cm-1": [609, 931], "kinetic_energy_percent": {"O": 87, "Nb": 13}}], "zero_point_energy_meV_per_atom": 66.6, "vibrational_free_energy_meV_per_atom": {"50 K": 66, "100 K": 65, "200 K": 55, "298 K": 37, "600 K": -53, "1000 K": -227}, "vibrational_entropy_J_per_K_mol_atoms": {"50 K": 1.5, "100 K": 5.3, "200 K": 13.7, "298 K": 20.6, "600 K": 35.5, "1000 K": 47.6}, "isochoric_heat_capacity_J_per_K_mol_atoms": {"50 K": 3.1, "100 K": 8.5, "200 K": 15.6, "298 K": 19.1, "600 K": 23.0, "1000 K": 24.2}, "isochoric_specific_heat_at_298_K_J_per_g_K": 0.555, "mean_on_site_force_constant_N_per_m": {"Ca": 143, "Nb": 672, "O": 224}, "rms_displacement_along_one_axis_at_298_K_Å": null, "rms_displacement_along_one_axis_at_0_K_Å": null, "rms_displacement_by_axis_at_298_K_Å": null}, "measured": ["Measured on Ca2Nb2O7 (phase not stated): heat capacity 218.1 J/(mol K) (298.15 K).", "Measured on Ca2Nb2O7 (P21): standard entropy 212.4 J/(mol K) (298.15 K, relaxation calorimetry).", "Measured on Ca2Nb2O7 (phase not stated): standard entropy 212.4 J/(mol K) (298.15 K, low-temperature heat capacity).", "Measured on Ca2Nb2O7 (phase not stated): standard entropy 212.4 J/(mol K), or 19.31 J/(K·mol of atoms) (298.15 K, low-temperature heat capacity)."], "structure": {"cell": {"a": 6.793, "b": 9.64, "c": 5.471, "beta": 101.02}, "sites": [["Ca", "4g", 0, 0.312, 0], ["Nb", "4i", 0.2532, 0, 0.3938], ["O", "2c", 0, 0, 0.5], ["O", "4i", 0.4321, 0, 0.7093], ["O", "8j", 0.2298, 0.1592, 0.2078]], "relaxed_in": "r²SCAN", "starting_structure": "a calculated one from the Alexandria database"}, "ground_state": {"method": "r²SCAN", "program": "dft", "energy_above_hull_meV_per_atom": 30, "magnetic_order": "none"}, "notes_on_the_results": {"notes": ["No mode is imaginary at the wavevectors that were calculated. Between them the interpolation dips to 18i cm⁻¹ in a few modes, which is probably its own error. Calculated directly at q = (0, 1/4, 1/8), where it gave 16i, the lowest mode is 26 cm⁻¹.", "The zone's boundary is listed only where a wave doubles the cell. The softest mode there has 49% of its kinetic energy on Nb, 26% on Ca and 25% on O.", "The displacements are unsettled and may be far off, and the sums at 50 to 200 K are less sure than the rest, since they rest on the longest waves, which the interpolation makes too soft.", "The dispersion's lines are in the reciprocal axes of the conventional cell, and run from Γ up to the wave that doubles the primitive cell. A point with * is interpolated, which is least sure for the lowest branches, and can make a real mode imaginary. At ζ = 0 the longitudinal modes have their shift for that direction. Here the interpolation may well make the lowest modes too soft.", "The remaining notes are on the crystal's structure and ground state.", "The crystal lies 30 meV per atom above another structure of this formula, in space group Pna2_1."]}, "run_times": {"this_property": ["r²SCAN single point, 91 runs: from 9 s (11 atoms, 64 k-points) to 41 s (22 atoms, 32 k-points) on 4 vCPUs (AMD EPYC), summing to 42 min.", "r²SCAN single point, 18 runs (88 atoms, 12 k-points): 46 to 61 s each on 16 vCPUs (AMD EPYC), summing to 15 min.", "r²SCAN DFPT permittivity and Born charges with their ground state (11 atoms, 60 k-points, further k-points of its own for the field's response): 9 s on 16 vCPUs (AMD EPYC).", "phonopy, phonon spectrum and thermal properties from given force constants (11 atoms): 4 s on 4 vCPUs (AMD EPYC).", "phonopy, phonon density of states from given force constants (11 atoms): 2 s on 4 vCPUs (AMD EPYC).", "phonopy, phonon dispersion from given force constants (11 atoms): 2 s on 4 vCPUs (AMD EPYC).", "Together these used 6.9 vCPU-hours."]}}